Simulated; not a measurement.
{"formula": "ZrGeTeSe3", "space_group": "Cmc2_1", "property": "large polarons", "method": {"name": "r²SCAN+rVV10, by Fröhlich's model and Feynman's solution of it, from the band masses, the Born charges and the vibrations at Γ, with the response to a field in r²SCAN", "program": "dft", "known_error": "In our tests on six simple semiconductors and halides, the electrons' coupling lay within 20% of the value that follows from measurements in five (listed by Devreese, arXiv:cond-mat/0004497) and was half of it in CuCl (whose measured phonon we took from memory), and holes, edges of d or f bands and compounds of Pb, Bi or Po weren't tested."}, "notes": ["Spin–orbit coupling is left out. Where an edge is made of the levels of Te or Se, other than s levels, it can change that carrier's mass severalfold, and the other values change with the mass.", "Masses are in electron masses, at the polar phonons' energy from each band edge, and α is the Fröhlich coupling. The model leaves out short-range forces, which can trap a carrier whatever its α.", "Here k is in the reciprocal vectors of the cell that is given.", "The remaining notes are on the crystal's structure and ground state.", "Without spin–orbit coupling, a narrow gap in r²SCAN+rVV10 of a compound of Sb, Te, Hg or Tl can be too wide as well as too narrow."], "caution": "Some of these results are doubtful; see the notes after them.", "structure": {"cell": {"a": 3.809, "b": 15.525, "c": 10.478}, "sites": [["Zr", "4a", 0, 0.1543, 0], ["Ge", "4a", 0, 0.2779, 0.2011], ["Te", "4a", 0, 0.4029, 0.6996], ["Se", "4a", 0, 0.1207, 0.7329], ["Se", "4a", 0, 0.2275, 0.4256], ["Se", "4a", 0, 0.4737, 0.4807]], "relaxed_in": "r²SCAN+rVV10", "starting_structure": "a calculated one from the Open Quantum Materials Database"}, "values": {"electron_frohlich_coupling": 0.424, "electron_polaron_binding_meV": 9.6, "electron_polaron_mass_m_e": 0.59, "hole_frohlich_coupling": 0.483, "hole_polaron_binding_meV": 11, "hole_polaron_mass_m_e": 0.56, "mean_longitudinal_polar_phonon_meV": 23}, "ground_state": {"method": "r²SCAN+rVV10", "program": "dft", "energy_above_hull_meV_per_atom": 15, "magnetic_order": "none"}, "notes_on_the_results": {"notes": ["ε∞ is 10.31 and ε₀ is 13.8, and 1/ε∞ − 1/ε₀, as a mean over directions, is 0.0234. The longitudinal polar modes that screen most lie between 12 and 28 meV.", "Electrons, at a point near k = (0, 0, 0.48): the conductivity mass is 0.54, and α uses ⟨√m⟩² = 0.55, over 2 bands. Summed over the polar modes, α is 0.42, and with a mean phonon of 23 meV the length √(ħ/2mω) is 17.5 Å. The polaron is bound by 9.6 meV, and its mass is 0.59. With the band's anisotropy, the coupling is taken to add to the polaron's mass as α = 0.48 would in a round band. By direction and band, the masses run from about 0.22 to 1.3 or more, so one mass stands for them only roughly. Another valley at the zone-boundary point k = (0, 1, 0), 0.08 eV further from the gap, is left out.", "Holes, at the zone-boundary point k = (0, 1, 0): the conductivity mass is 0.51, and α uses ⟨√m⟩² = 0.61. Summed over the polar modes, α is 0.48, and with a mean phonon of 23 meV the length √(ħ/2mω) is 16.5 Å. The polaron is bound by 11.1 meV, and its mass is 0.56. With the band's anisotropy, the coupling is taken to add to the polaron's mass as α = 0.61 would in a round band. By direction and band, the masses run from about 0.24 to 2.4 or more, so one mass stands for them only roughly.", "With so narrow a calculated gap, ε∞ and a light band's mass can be far off, and the polarons' values with them."]}, "run_times": {"this_property": ["r²SCAN+rVV10 finite-difference Γ-point phonons with their ground state (12 atoms, 120 k-points): 2.0 min on 16 vCPUs (AMD EPYC).", "r²SCAN DFPT permittivity and Born charges with their ground state (12 atoms, 120 k-points, further k-points of its own for the field's response): 3.7 min on 16 vCPUs (Intel Xeon).", "r²SCAN+rVV10 single point with band energies, 2 runs (12 atoms, 80 k-points): 31 s (bands at 106 k-points) and 35 s (bands at 56 k-points) on 16 vCPUs (Intel Xeon).", "r²SCAN+rVV10 single point with band energies, 3 runs (12 atoms, 80 k-points): from 22 s (bands at 1 k-point) to 26 s (bands at 4 k-points) on 4 vCPUs (Intel Xeon), summing to 71 s.", "Together these used 1.9 vCPU-hours."]}}